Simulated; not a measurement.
{"formula": "LaPoBr", "space_group": "Pnma", "property": "electric field gradients and quadrupole couplings", "method": {"name": "r²SCAN+rVV10", "program": "dft", "known_error": "In our tests on 74 crystals, 83 quadrupole couplings of various elements lay typically 10% from the measured ones, and within 25% four times in five, though small ones can be far off."}, "notes": ["The gradients are for atoms at rest. Vzz is the tensor's principal value of largest size. A coupling is the size of eQVzz/h, for the isotope's tabulated quadrupole moment Q (Stone, IAEA, INDC(NDS)-0833, 2021).", "Spin–orbit coupling is left out, which can move the gradients at and beside Po. In our tests it moved some heavy elements' by next to nothing, and Bi's in Bi₂Se₃ by over half.", "We haven't compared a gradient at Po with measurement, so the known error doesn't cover it.", "The remaining notes are on the crystal's structure and ground state.", "Nearly all the compounds of Po from which the hull is built are copies of like elements' compounds, so a missing competing phase is likelier than usual.", "The ground state's two gaps alone don't show whether spin–orbit coupling has inverted the bands.", "Without spin–orbit coupling, the gap in r²SCAN+rVV10 of a compound of Pb, Bi or Po can be far wider than the real one, as it is in PbTe and Bi₂Te₃.", "With spin–orbit coupling a gap in r²SCAN+rVV10 is usually too narrow, unless the bands are inverted, so it needn't be nearer the real one than the gap without."], "structure": {"cell": {"a": 8.274, "b": 4.653, "c": 9.813}, "sites": [["La", "4c", 0.2415, 0.25, 0.1352], ["Po", "4c", 0.4617, 0.25, 0.8333], ["Br", "4c", 0.3632, 0.25, 0.44]], "relaxed_in": "r²SCAN+rVV10", "starting_structure": "a guess, made by putting other elements into another crystal's structure, with its cell estimated from like compounds, by learned potentials and a fit to DFT's volumes"}, "values": {"sites": {"La": {"Vzz_1e21_V_per_m2": 1.28, "asymmetry": 0.15, "isotope": "139La", "quadrupole_coupling_size_MHz": 6.39, "highest_NQR_line_MHz": 1.37}, "Po": {"Vzz_1e21_V_per_m2": -16.6, "asymmetry": 0.16}, "Br": {"Vzz_1e21_V_per_m2": 7.92, "asymmetry": 0.23, "Vzz_axis": "at 48° to its shortest bond (to La)", "isotope": "79Br", "quadrupole_coupling_size_MHz": 59.1, "highest_NQR_line_MHz": 29.8}}}, "ground_state": {"method": "r²SCAN+rVV10", "program": "dft", "energy_above_hull_meV_per_atom": 0, "magnetic_order": "none"}, "notes_on_the_results": {"notes": ["By Löwdin's projections, Br's p orbital along the axis of Vzz holds 1.74 electrons, and the two across it 1.80 each on average. These counts move charge from anions to cations, so they compare only between sites with like neighbours, and to about 0.03 electron. In our tests an imbalance of under 0.2 electron followed the gradient poorly."]}, "run_times": {"this_property": ["r²SCAN+rVV10 single point with electric field gradients (12 atoms, 108 k-points): 26 s on 4 vCPUs (Intel Xeon).", "r²SCAN+rVV10 single point (12 atoms, 108 k-points): 34 s on 4 vCPUs (Intel Xeon).", "Together these used 4.0 vCPU-minutes."]}}